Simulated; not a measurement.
{"formula": "Zn2MnSbO6", "space_group": "P1", "property": "magnetic ground state among collinear orders", "method": {"name": "r²SCAN+U (U = 1.7 eV on Mn)", "program": "dft", "known_error": "On oxides and halides with a U in our tests, it told rightly whether a magnet has a net moment or is an antiferromagnet in 158 of 184, missed measured ordered moments by 0.3 μB on average, and gave an order to 10 of 11 that really have none. Its competing phases and elements may have used one too. Put on one zero, their energies agreed within 0.13 meV per atom in nine of ten, but about one magnetic run in fifty ended in another state."}, "notes": ["The moments are spins alone, and a site's is that within a sphere whose radius is about 0.4 of its atom's shortest bond.", "A label such as O5 counts that element's sites, in the structure's order.", "The values with spin–orbit coupling rest on a further run, with no atom moved and the spins started along c. All the others leave it out.", "In our tests on oxides, the gap in r²SCAN with a U missed measured ones by 0.5 eV on average, and was about as often too wide as too narrow."], "caution": "Some of these results are doubtful; see the notes after them.", "values": {"magnetic_order": "antiferromagnetic", "kind_of_order_is_decided_in_this_method": true, "net_moment_μB_per_formula_unit": 0.0, "site_moments_μB": {"Mn": [3.35, -3.35], "O5": [0.03, -0.03], "O6": [0.04, -0.04]}, "with_spin_orbit": {"sizes_of_spin_moments_μB": {"Mn": 3.35}}, "without_it_on_the_same_k_points": {"sizes_of_spin_moments_μB": {"Mn": 3.35}}, "list_of_orders": [{"order": "the ground state's order (spins opposed in none of the Mn–Mn pairs at 5.07 Å, all at 5.20 Å, all at 5.30 Å and none at 5.34 Å)", "energy_meV_per_magnetic_atom": -2.9}, {"order": "spins opposed in all of the Mn–Mn pairs at 5.07 Å, none at 5.20 Å, all at 5.30 Å and none at 5.34 Å", "energy_meV_per_magnetic_atom": -2.6}, {"order": "spins opposed in none of the Mn–Mn pairs at 5.07 Å, all at 5.20 Å, all at 5.30 Å and all at 5.34 Å", "energy_meV_per_magnetic_atom": -0.9}, {"order": "parallel spins", "energy_meV_per_magnetic_atom": 0}]}, "structure": {"cell": {"a": 5.074, "b": 5.203, "c": 5.343, "alpha": 63.14, "beta": 89.91, "gamma": 62.11}, "sites": [["Zn", "1a", 0, 0, 0], ["Zn", "1a", 0.4829, 0.0186, 0.4925], ["Mn", "1a", 0.267, 0.4602, 0.8409], ["Sb", "1a", 0.7694, 0.4551, 0.3479], ["O", "1a", 0.046, 0.2935, 0.1195], ["O", "1a", 0.1568, 0.2933, 0.6281], ["O", "1a", 0.3894, 0.5625, 0.1153], ["O", "1a", 0.5261, 0.5789, 0.6158], ["O", "1a", 0.6765, 0.9191, 0.1515], ["O", "1a", 0.8644, 0.9902, 0.6202]], "relaxed_in": "r²SCAN+U (U = 1.7 eV on Mn)", "starting_structure": "a calculated one from the Alexandria database"}, "ground_state": {"method": "r²SCAN+U", "program": "dft", "energy_above_hull_meV_per_atom": 41}, "notes_on_the_results": {"notes": ["By their coarse meshes of k-points, the list's energies can be several meV off.", "Spins are parallel out to 5.07 Å, and opposed in all of the Mn–Mn pairs at 5.20 Å and in all at 5.30 Å. The spins form alternating (010) layers, 4.0 Å apart.", "This is the lowest state found from eight collinear starts. The list's distances and energies, per Mn, are from rougher runs with fewer k-points, on the structure relaxed from parallel spins. With the full k-points, and relaxed only where that promised a gain, this state lies 2.9 meV per Mn below parallel spins. Relaxing this order promised next to no gain, so its structure is the one to which the parallel start relaxed. The list leaves out further states, from +0.5 up.", "The electrons with a U may settle in several states, and this is the lowest that a search found in this cell."]}}